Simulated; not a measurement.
{"formula": "Ag4BiSb", "space_group": "F-43m", "property": "orbital make-up of the electronic states", "method": {"name": "r²SCAN, with Löwdin's projections of the states", "program": "our DFT code", "known_error": "In our tests on 61 crystals, our DFT code and VASP agreed within 0.05 eV on a centre and 1 point on a share nine times in ten, but another choice of orbitals often changes a share by 10 to 60% of itself, and typically moves a centre by 0.1 eV, or by 0.3 for an early metal's d and 0.7 for a metal's p."}, "notes": ["Our DFT code projects the states on free atoms' orbitals, made orthogonal by Löwdin's method, and our own script averages over energy, so counts and shares are approximate.", "A shell's centre is the mean energy of the middle 80% of its filled states, over all its element's atoms, and its marks are the means around their 10% and 90% points. Its count includes its share of the bonds, so a formally empty shell has one too.", "Energies are from the Fermi level, and states are counted down to −12 eV, or −17 for Bi 6s, Bi 6p, Sb 5s and Sb 5p. A shell may have gaps between its marks, so its centre is a mean and needn't be a level. Weight in a distant band can pull a mark far out, and the centre too.", "Densities of states are of both spins, and are converged to about 5%, except beside narrow peaks and in dips. Those at the Fermi level are averaged over about 0.1 eV, so beside a steep edge they take in its tail.", "The rest of the states lies in shells that aren't named, such as most elements' outer s, or in no orbital, as between the atoms. Most metals' empty p shells aren't projected on, so their neighbours' counts and shares take in part of that weight.", "These states are calculated without spin–orbit coupling, which would split Bi 6p and Sb 5p."], "values": {"filled_shells": {"Ag 4d": {"electrons_per_atom": 9.9, "centre_eV": -4.76, "lower_mark_eV": -5.9, "upper_mark_eV": -3.5}, "Bi 6s": {"electrons_per_atom": 2.0, "centre_eV": -10.98, "lower_mark_eV": -12.1, "upper_mark_eV": -4.6}, "Bi 6p": {"electrons_per_atom": 3.3, "centre_eV": -3.21, "lower_mark_eV": -6.6, "upper_mark_eV": -0.5}, "Sb 5s": {"electrons_per_atom": 1.9, "centre_eV": -8.92, "lower_mark_eV": -10.7, "upper_mark_eV": -2.9}, "Sb 5p": {"electrons_per_atom": 3.4, "centre_eV": -3.13, "lower_mark_eV": -6.1, "upper_mark_eV": -0.6}}, "states_at_the_fermi_level_per_eV_per_atom": 0.31, "mean_states_per_eV_per_atom_in_ranges_from_the_fermi_level": {"−1.5 to 0 eV": 0.34, "−0.3 to 0 eV": 0.36, "0 to 0.3 eV": 0.33, "0 to 1.5 eV": 0.33}, "shares_at_the_fermi_level_percent": {"Bi 6p": 31, "Sb 5p": 30, "Ag 4d": 8, "Sb 5s": 2, "Bi 6s": 1, "the rest": 28}, "states_at_the_fermi_level_per_eV_per_atom_of_its_element": {"Ag 4d": 0.035, "Bi 6s": 0.024, "Bi 6p": 0.58, "Sb 5s": 0.042, "Sb 5p": 0.57}}, "structure": {"cell": {"a": 7.99}, "sites": [["Ag", "16e", 0.625, 0.625, 0.625], ["Bi", "4a", 0, 0, 0], ["Sb", "4c", 0.25, 0.25, 0.25]], "relaxed_in": "r²SCAN", "starting_structure": "a calculated one from the Alexandria database"}, "ground_state": {"method": "r²SCAN", "program": "our DFT code", "energy_above_hull_meV_per_atom": 154, "magnetic_order": "none"}, "notes_on_the_results": {"notes": ["Within 1.5 eV of the Fermi level the density of states, per eV and atom and averaged over about 0.1 eV, is highest (0.48) at −0.45 eV. Within 1.5 eV of the Fermi level it is lowest (0.13) at −1.00 eV."]}, "run_times": {"this_property": ["Our DFT code, r²SCAN single point with density of states (6 atoms, 8×8×8 k-mesh, 14×14×14 k-mesh for the density of states): 47 s on 4 vCPUs (Intel Xeon)."]}}